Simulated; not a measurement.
{"formula": "Y6ZnSi2S14", "space_group": "P3", "property": "orbital make-up of the electronic states", "method": {"name": "r²SCAN, with Löwdin's projections of the states", "program": "our DFT code", "known_error": "In our tests on 61 crystals, our DFT code and VASP agreed within 0.05 eV on a centre and 1 point on a share nine times in ten, but another choice of orbitals often changes a share by 10 to 60% of itself, and typically moves a centre by 0.1 eV, or by 0.3 for an early metal's d and 0.7 for a metal's p."}, "notes": ["Our DFT code projects the states on free atoms' orbitals, made orthogonal by Löwdin's method, and our own script averages over energy, so counts and shares are approximate.", "A shell's centre is the mean energy of the middle 80% of its filled states, over all its element's atoms, and its marks are the means around their 10% and 90% points. Its count includes its share of the bonds, so a formally empty shell has one too.", "In our tests against measurement (in arXiv:1505.05245 and arXiv:2007.11150), r²SCAN put the d states of Zn and Cd 1.6 to 3.2 eV too high.", "Energies are from the valence-band top, and states are counted down to −17 eV. A shell may have gaps between its marks, so its centre is a mean and needn't be a level. Weight in a distant band can pull a mark far out, and the centre too.", "The shares of the highest filled and the lowest empty state are means over any states that are degenerate with them. Those within 0.3 eV can differ, since a flatter band nearby can outweigh that state.", "The rest of the states lies in shells that aren't named, such as most elements' outer s, or in no orbital, as between the atoms. Most metals' empty p shells aren't projected on, so their neighbours' counts and shares take in part of that weight.", "The d shell of Y is wide enough to take in part of the neighbours' states, so its weight in the filled states can be too high.", "The remaining notes are on the crystal's structure and ground state.", "The gap in r²SCAN is typically 20 to 30% too narrow, by our tests."], "structure": {"cell": {"a": 9.836, "c": 5.692}, "sites": [["Y", "3d", 0.1312, 0.3576, 0], ["Y", "3d", 0.3572, 0.2266, 0.5037], ["Zn", "1a", 0, 0, 0.2734], ["Si", "1b", "1/3", "2/3", 0.4114], ["Si", "1c", "2/3", "1/3", 0.9192], ["S", "1b", "1/3", "2/3", 0.7804], ["S", "1c", "2/3", "1/3", 0.2875], ["S", "3d", 0.092, 0.2501, 0.5287], ["S", "3d", 0.1059, 0.5828, 0.2637], ["S", "3d", 0.2481, 0.1545, 0.0473], ["S", "3d", 0.5231, 0.1061, 0.7703]], "relaxed_in": "r²SCAN", "starting_structure": "a calculated one from the Materials Project"}, "values": {"filled_shells": {"Y 4d": {"electrons_per_atom": 1.7, "centre_eV": null, "lower_mark_eV": null, "upper_mark_eV": -0.9}, "Zn 3d": {"electrons_per_atom": 10.0, "centre_eV": -6.05, "lower_mark_eV": -6.1, "upper_mark_eV": -5.6}, "Si 3p": {"electrons_per_atom": 2.2, "centre_eV": null, "lower_mark_eV": null, "upper_mark_eV": -2.6}, "S 3p": {"electrons_per_atom": 4.8, "centre_eV": -2.22, "lower_mark_eV": -4.7, "upper_mark_eV": -0.5}}, "shares_within_0.3_eV_of_the_valence_band_top_percent": {"S 3p": 90, "Y 4d": 5, "Zn 3d": 1, "the rest": 3}, "shares_within_0.3_eV_of_the_conduction_band_bottom_percent": {"Y 4d": 79, "S 3p": 6, "Si 3p": 2, "the rest": 13}, "shares_of_the_highest_filled_state_percent": {"S 3p": 91, "Y 4d": 5, "Zn 3d": 2, "the rest": 3}, "shares_of_the_lowest_empty_state_percent": {"Y 4d": 80, "S 3p": 4, "Si 3p": 3, "the rest": 13}}, "ground_state": {"method": "r²SCAN", "program": "our DFT code", "energy_above_hull_meV_per_atom": 8, "magnetic_order": "none"}, "notes_on_the_results": {"notes": ["Part of Y 4d lies far down, among the s bands, which pull its lower mark down to −11.8 eV, and can pull its centre too, which comes out at −3.44 eV, so neither is given as a value.", "Part of Si 3p lies far down, among the s bands, which pull its lower mark down to −12.6 eV, and can pull its centre too, which comes out at −6.99 eV, so neither is given as a value."]}, "run_times": {"this_property": ["Our DFT code, r²SCAN single point with density of states (23 atoms, 45 k-points, 490-point k-mesh for the density of states): 69 s on 16 vCPUs (AMD EPYC)."]}}